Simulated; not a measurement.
{"formula": "Cs2SrCeO4", "space_group": "P2/m", "property": "orbital make-up of the electronic states", "method": {"name": "r²SCAN, with Löwdin's projections of the states", "program": "our DFT code", "known_error": "In our tests on 61 crystals, our DFT code and VASP agreed within 0.05 eV on a centre and 1 point on a share nine times in ten, but another choice of orbitals often changes a share by 10 to 60% of itself, and typically moves a centre by 0.1 eV, or by 0.3 for an early metal's d and 0.7 for a metal's p."}, "notes": ["Our DFT code projects the states on free atoms' orbitals, made orthogonal by Löwdin's method, and our own script averages over energy, so counts and shares are approximate.", "A shell's centre is the mean energy of the middle 80% of its filled states, over all its element's atoms, and its marks are the means around their 10% and 90% points. Its count includes its share of the bonds, so a formally empty shell has one too.", "What a shell has below the lowest energy that is counted, as in the 2s bands of N, O and F, is left out, so its count can be short.", "Energies are from the valence-band top, and states are counted down to −12 eV, or −17 for Cs 5p. A shell may have gaps between its marks, so its centre is a mean and needn't be a level. Weight in a distant band can pull a mark far out, and the centre too.", "The shares of the highest filled and the lowest empty state are means over any states that are degenerate with them. Those within 0.3 eV can differ, since a flatter band nearby can outweigh that state.", "The rest of the states lies in shells that aren't named, such as most elements' outer s, or in no orbital, as between the atoms. Most metals' empty p shells aren't projected on, so their neighbours' counts and shares take in part of that weight.", "The empty d shell of Sr is projected on for the shares, and not for the counts.", "The empty d shell of Cs isn't projected on, so the other atoms' shares take in part of that weight.", "The d shells of Sr and Ce are wide enough to take in part of the neighbours' states, so their weight in the filled states can be too high.", "These states are calculated without spin–orbit coupling, which would split Ce 4f and Cs 5p.", "The remaining notes are on the crystal's structure and ground state.", "The gap in r²SCAN is typically 20 to 30% too narrow, by our tests."], "values": {"filled_shells": {"Cs 5p": {"electrons_per_atom": 5.9, "centre_eV": -8.06, "lower_mark_eV": -9.3, "upper_mark_eV": -7.2}, "Ce 5d": {"electrons_per_atom": 1.5, "centre_eV": -1.72, "lower_mark_eV": -2.7, "upper_mark_eV": -0.9}, "Ce 4f": {"electrons_per_atom": 0.9, "centre_eV": -0.64, "lower_mark_eV": -1.3, "upper_mark_eV": -0.2}, "O 2p": {"electrons_per_atom": 5.0, "centre_eV": -1.04, "lower_mark_eV": -2.0, "upper_mark_eV": -0.3}}, "shares_within_0.3_eV_of_the_valence_band_top_percent": {"O 2p": 83, "Ce 4f": 7, "Sr 4d": 2, "the rest": 7}, "shares_within_0.3_eV_of_the_conduction_band_bottom_percent": {"Ce 4f": 97, "O 2p": 1, "the rest": 1}, "shares_of_the_highest_filled_state_percent": {"O 2p": 84, "Ce 4f": 7, "the rest": 9}, "shares_of_the_lowest_empty_state_percent": {"Ce 4f": 97, "the rest": 2}}, "structure": {"cell": {"a": 6.39, "b": 3.703, "c": 7.182, "beta": 107.66}, "sites": [["Cs", "1a", 0, 0, 0], ["Cs", "1e", 0.5, 0.5, 0], ["Sr", "1f", 0, 0.5, 0.5], ["Ce", "1g", 0.5, 0, 0.5], ["O", "2m", 0.2623, 0, 0.6663], ["O", "2n", 0.2976, 0.5, 0.3282]], "relaxed_in": "r²SCAN", "starting_structure": "a calculated one from the Alexandria database"}, "ground_state": {"method": "r²SCAN", "program": "our DFT code", "energy_above_hull_meV_per_atom": 0, "magnetic_order": "none"}, "notes_on_the_results": {"notes": ["The highest energy at which Cs 5p holds most of the states is −6.84 eV, and the next band begins 4.25 eV above that."]}, "run_times": {"this_property": ["Our DFT code, r²SCAN single point with density of states, 2 runs (8 atoms, 112 k-points, 1,080-point k-mesh for the density of states): 25 to 26 s each on 16 vCPUs (Intel Xeon).", "Of these, the runs added for the analysis of the shells (methods run: r²SCAN) used 6.7 vCPU-minutes.", "Of these, the runs added for the analysis of the band edges (methods run: r²SCAN) used 6.9 vCPU-minutes.", "A calculation may also rest on runs that weren't added for it."]}}